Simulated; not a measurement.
{"formula": "La2Sn2O7", "space_group": "Fd-3m", "property": "a calculation that gave no result", "of": {"calculation": "a search for hops in a learned potential", "settings": {"ion": "O", "by": "interstitial"}}, "method": {"name": "a search for hops in a learned potential, for the crystal as relaxed in r²SCAN", "program": "UPET 0.3.1, and the DFT code"}, "notes": ["The remaining notes are on the crystal's structure and ground state.", "The gap in r²SCAN is typically 20 to 30% too narrow, by our tests."], "structure": {"origin_choice": 2, "cell": {"a": 10.728}, "sites": [["La", "16c", 0, 0, 0], ["Sn", "16d", 0.5, 0.5, 0.5], ["O", "8a", 0.125, 0.125, 0.125], ["O", "48f", 0.4201, 0.125, 0.125]], "relaxed_in": "r²SCAN", "starting_structure": "a calculated one from the Materials Project"}, "ground_state": {"method": "r²SCAN", "program": "dft", "energy_above_hull_meV_per_atom": 0, "magnetic_order": "none"}, "notes_on_the_results": {"notes": ["No barrier is given for interstitial O, since the search in the learned potential failed to reach the saddle of a hop that may decide the barrier, and a second search, in PET-OMat, gave no sound path either. So DFT had no sound path to calculate. The search ran in the learned potential PET-MAD, in a supercell of 88 atoms that repeats every 10.7 Å, with the crystal's lattice held. The interstitial and its saddles were then relaxed again in a cell of 176 atoms (15.2 Å), whose energies are given. The potential has no notion of charge. The interstitial can rest in several forms. Form A is at (0.05, 0.05, 0.20), with 1 O at 1.45 Å. Form B, which is 0.31 eV higher, is at (0.38, 0.09, 0.37), with 1 O at 1.43 Å. Form C, which is 0.43 eV higher, is at (0.00, 0.25, 0.05), with 1 O at 1.47 Å. Energies are counted from the interstitial's lowest form. The interstitial's lowest hops are one from form A to form A, in which 2 atoms move together, by 1.33 and 1.33 Å, with its saddle at 0.74 eV; one from form B to form C, in which 2 atoms move together, by 1.88 and 0.85 Å, at 0.81 eV; one from form A to form C, of 0.86 Å, at 0.96 eV in the smaller cell. A saddle that is given only for the smaller cell couldn't be followed into the larger. Of 8 candidate hops, 5 were followed to a saddle, and 2 of those proved to be several hops in a row. As the potential relaxes them, without DFT, the hops that it followed to a saddle cross the crystal in all three directions at 0.96 eV, which is at best an upper limit. That figure doesn't count as a value. Halfway along, and roughly relaxed by the potential in the smaller cell, one hop whose saddle wasn't reached lies at 0.85 eV. The search broke down there, so that is no result. Every barrier, place, length and energy here, but the perfect crystal's, comes from structures that the learned potential relaxed and DFT didn't. Fixed settings of the search for hops, unless a run says otherwise: BFGS relaxes the defect's forms to 0.015 eV/Å or for 150 steps, whichever comes first. A band starts with 5 to 9 images between its ends, and has springs of 1 eV/Å² and the improved tangent. FIRE moves it to 0.3 eV/Å or for 25 steps, and then, with its top image climbing and looser limits for the others, to 0.04 eV/Å or for 80 steps. A band that passes a resting place is split there. A top image that hasn't settled is then moved on its own, by BFGS. A hop is given up if its ends relax to other places, if over 0.12 eV/Å is left on its top image, or if an atom jumps over 2.2 Å between images. In a larger cell BFGS relaxes each form and saddle to 0.01 eV/Å or for 110 steps, with a saddle kept from moving along its band. Any band still running 120 minutes into the search is stopped, and so is any relaxation at 180 minutes. Within one search, any second potential only recalculates the energies, with no atom moved, and its figures aren't given here."]}, "run_times": {"this_calculation": ["The learned potential PET-MAD, relaxations and nudged elastic bands for an interstitial's hops (89 atoms, at least 5 paths, minima and saddles relaxed again with 177 atoms): 15 min on 16 vCPUs (AMD EPYC).", "The learned potential PET-OMat, relaxations and nudged elastic bands for an interstitial's hops (89 atoms, at least 7 paths, minima and saddles relaxed again with 177 atoms): 21 min on 16 vCPUs (Intel Xeon).", "Together these used 9.5 vCPU-hours."]}}